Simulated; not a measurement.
{"reaction": "Ga(NH2)3 → Ga(NH2)2 + NH2", "what": "Loss of NH2 from triamidogallium as a radical, in the gas", "ligands": {"NH2": "amido"}, "about": "Each species is calculated as one uncharged molecule in vacuum, in its lowest form found, whatever its form in a real solid, liquid or vapour. Molecules are chosen to fill series, and some have never been made.", "series": ["Loss of NH2 from M(NH2)3 as a radical, in the gas", "Loss of X from Ga(NH2)2X as a radical, in the gas", "Loss of X from GaX3 as a radical, in the gas", "Loss of NH2 from Ga(NH2)2Z as a radical, in the gas", "Loss of NH2 from Ga(NH2)Z2 as a radical, in the gas", "Loss of NH2 from Ga(NH2)ₙMe₃₋ₙ as a radical, in the gas", "Loss of NH2 from Ga(NH2)ₙ(NMe2)₃₋ₙ as a radical, in the gas", "Loss of NH2 from Ga(NH2)ₙCl₃₋ₙ as a radical, in the gas"], "method": {"program": "The DFT code, in Gaussian basis sets, with all electrons and scalar relativity (X2C).", "structures": "Shapes, conformers and spins were searched with the learned potential OrbMol-v2. The lowest few of each spin were then relaxed in PBE0-D3(BJ), which also gave the harmonic vibrations. That used x2c-TZVPPall on C and H, and the energies' basis on other atoms.", "energies": "Single points on those structures, each with a search for lower electronic states, in x2c-TZVPPall (quadruple zeta from K on) with added diffuse functions, and with no counterpoise correction. Open shells are unrestricted, and so is a singlet where that lowers it. Each species has the spin that is lowest in ωB97M-V, which is the main method. ωB97M(2) is a double hybrid.", "CCSD(T)": "On restricted Hartree–Fock orbitals, in x2c-TZVPPall, plus MP2's change on going to x2c-QZVPPall with added diffuse functions. Hf to Hg instead have cc-pwCVTZ-PP and cc-pwCVQZ-PP, with core potentials. The valence is correlated, with any shells just under it, and the rest is frozen. It isn't extrapolated to a complete basis.", "thermal_terms": "An ideal gas at 1 bar, of rigid rotors with PBE0-D3(BJ)'s unscaled harmonic vibrations. The entropy of modes under about 100 cm⁻¹ is damped by Grimme's formula. Only one conformer counts, so entropies and free energies of floppy molecules are rough. All the methods share these terms, and the spin–orbit shift.", "charges_and_bond_orders": "Intrinsic charges and spin populations come from the DFT code's own form of intrinsic atomic orbitals, and bond orders are Wiberg–Mayer indices in similar orbitals.", "spin_orbit_coupling": "Only degenerate radicals' first-order lowering is counted, from their PBE0 orbitals, or for a free atom from the DFT code's built-in PBE atom."}, "check_against_measurements": "This reaction counts as unchecked, as the check had too few cases like it. On 36 measured main-group bond enthalpies (nearly all to H, halogens or alkyls, and none of them to Ga or In), ωB97M-V is off by a mean of 10 kJ/mol (3.1%), and passes the marks that were set beforehand.", "check_of_the_search": "Of 139 random reactions that were searched again, with 2.5 times the effort and other random starts, 0 of 263 species and 2 of 32 saddles came out over 4 kJ/mol lower. The largest fall in a barrier was 41 kJ/mol (13%). The reaction enthalpies moved by a mean of 0.1 kJ/mol (0.04%). That leaves out 1 whose repeat hadn't ended.", "products_less_reactants": {"enthalpy_at_298_K_kJ_per_mol": {"ωB97M-V": 374.0, "PBE0-D3(BJ)": 361.3, "r²SCAN-D4": 349.3, "ωB97M(2)": 379.3, "CCSD(T)": 378.9}, "agreement": "The 5 values agree on its sign. They span 30 kJ/mol, or 8% of ωB97M-V's.", "its_parts_kJ_per_mol": {"ωB97M-V electronic energy": 388.7, "spin–orbit shift": 0.0, "PBE0-D3(BJ) zero-point energy": -18.3, "heating to 298 K": 3.6}, "PBE0-D3(BJ)_entropy_at_298_K_J_per_mol_K": 169, "ωB97M-V_Gibbs_energy_at_1_bar_kJ_per_mol": {"298 K": 323, "500 K": 289, "700 K": 256}, "D3(BJ)_dispersion's_part_of_PBE0's_value_kJ_per_mol": 3.9}, "the_broken_bond_in_PBE0-D3(BJ)": {"ligand": "NH2", "distances_Å": {"Ga–N": 1.816}, "bond_order": 0.95, "relaxed_force_constant_N_per_m": 310, "ligand's_intrinsic_charge_e": -0.36, "ligand's_Bader_charge_e": -0.56, "electronic_energy_to_part_the_unrelaxed_fragments_kJ_per_mol": 383, "their_relaxation_afterwards_kJ_per_mol": {"the rest": -4, "the ligand": -4}}, "ceilings_on_the_rate": {"method": "A rough ceiling, as no path was searched: the equilibrium constant, times the rate at which the two products would rejoin if every collision of hard spheres 5 Å across did so, and at most kT/h. A barrier to rejoining, a change of spin or the need to line up makes the real rate lower, perhaps by powers of ten. It's the forward rate alone, in the high-pressure limit, so a small molecule at a reactor's pressure can be far slower, and a surface far faster. The rates aren't checked against measurements, and an error of 10 kJ/mol changes one 8-fold at 300 °C. The methods share their entropies, whose error can be tenfold too, and isn't in the spread.", "200 °C": {"log10_of_the_rate_per_s": {"ωB97M-V": -22.4, "PBE0-D3(BJ)": -21.0, "r²SCAN-D4": -19.7, "ωB97M(2)": -23.0, "CCSD(T)": -23.0}, "spread_across_methods_in_powers_of_ten": 3.3, "in_ωB97M-V": {"set_by": "the products' parting", "ΔH_kJ_per_mol": 373, "log10_of_the_prefactor_of_exp(−ΔH/RT)_per_s": 18.7}}, "300 °C": {"log10_of_the_rate_per_s": {"ωB97M-V": -15.3, "PBE0-D3(BJ)": -14.1, "r²SCAN-D4": -13.1, "ωB97M(2)": -15.8, "CCSD(T)": -15.7}, "spread_across_methods_in_powers_of_ten": 2.7, "in_ωB97M-V": {"set_by": "the products' parting", "ΔH_kJ_per_mol": 372, "log10_of_the_prefactor_of_exp(−ΔH/RT)_per_s": 18.6}}, "400 °C": {"log10_of_the_rate_per_s": {"ωB97M-V": -10.3, "PBE0-D3(BJ)": -9.3, "r²SCAN-D4": -8.4, "ωB97M(2)": -10.7, "CCSD(T)": -10.7}, "spread_across_methods_in_powers_of_ten": 2.3, "in_ωB97M-V": {"set_by": "the products' parting", "ΔH_kJ_per_mol": 371, "log10_of_the_prefactor_of_exp(−ΔH/RT)_per_s": 18.5}}}, "species": [{"species": "Ga(NH2)3", "name": "triamidogallium", "formula": "H6GaN3", "spin": "singlet", "starts_relaxed": {"by the learned potential": 32, "by DFT, until clearly higher": 1}, "in_PBE0-D3(BJ)": {"bonds_to_the_centre": [{"ligand": "NH2", "count": 3, "distances_Å": {"Ga–N": 1.814}, "bond_order": 0.95, "relaxed_force_constant_N_per_m": 307, "ligand's_intrinsic_charge_e": -0.35}], "angles_degrees": {"N–Ga–N": [120]}, "centre's_charge_e": {"intrinsic": 1.06, "Bader": 1.69}, "dipole_moment_D": 0.63, "highest_filled_level_eV": -6.88, "orbital_gap_eV": 6.26, "zero_point_energy_kJ_per_mol": 199.6, "entropy_at_298_K_J_per_mol_K": 335, "strongest_harmonic_infrared_bands_[cm⁻¹,km/mol]": [[278, 54], [316, 419], [712, 163], [813, 134], [1564, 73]], "atoms_Å": "Ga 0.000 0.000 0.000; N -1.394 -1.039 -0.518; H -2.189 -0.626 -0.978; H -1.687 -1.819 0.045; N 1.234 -0.646 1.162; H 1.009 -1.418 1.767; H 1.874 -0.019 1.620; N 0.212 1.655 -0.716; H -0.265 1.894 -1.569; H 1.115 2.101 -0.690"}}, {"species": "Ga(NH2)2", "name": "diamidogallium", "formula": "H4GaN2", "spin": "doublet", "⟨S²⟩_in_ωB97M-V": 0.753, "starts_relaxed": {"by the learned potential": 32, "by DFT, until clearly higher": 3}, "in_PBE0-D3(BJ)": {"bonds_to_the_centre": [{"ligand": "NH2", "count": 2, "distances_Å": {"Ga–N": 1.844}, "bond_order": 1.04, "relaxed_force_constant_N_per_m": 245, "ligand's_intrinsic_charge_e": -0.33}], "angles_degrees": {"N–Ga–N": [115]}, "centre's_charge_e": {"intrinsic": 0.66, "Bader": 1.06}, "centre's_intrinsic_spin_population": 0.74, "dipole_moment_D": 0.02, "highest_filled_level_eV": -5.64, "orbital_gap_eV": 3.11, "zero_point_energy_kJ_per_mol": 130.9, "entropy_at_298_K_J_per_mol_K": 310, "strongest_harmonic_infrared_bands_[cm⁻¹,km/mol]": [[408, 182], [448, 52], [662, 91], [1546, 53], [3669, 36]], "atoms_Å": "Ga 0.000 0.000 0.000; N 1.071 1.137 -0.980; H 1.851 0.741 -1.481; H 0.593 1.800 -1.578; N -1.527 0.779 0.677; H -2.089 0.245 1.322; H -1.434 1.726 1.023"}}, {"species": "NH2", "name": "aminyl radical", "formula": "H2N", "smiles": "[NH2]", "spin": "doublet", "⟨S²⟩_in_ωB97M-V": 0.753}], "run_times": ["search over shapes, conformers and spins, with the learned potential OrbMol-v2, 3 runs (3 to 10 atoms): 13 to 71 s each on 4 vCPUs (AMD EPYC).", "PBE0-D3(BJ) relaxations and vibrations, in the DFT code, 3 runs (3 to 10 atoms): 11 to 207 s each on 4 vCPUs (AMD EPYC).", "single points in four functionals, with PBE0's charges and bond orders, in the DFT code, 3 runs (3 to 10 atoms): 13 to 71 s each on 4 vCPUs (AMD EPYC).", "CCSD(T) in a triple-zeta basis, and MP2 in a quadruple-zeta one, in the DFT code, 2 runs (7 to 10 atoms): 31 to 45 s each on 8 vCPUs (Intel Xeon).", "CCSD(T) in a triple-zeta basis, and MP2 in a quadruple-zeta one, in the DFT code (3 atoms): 6 s on 4 vCPUs (AMD EPYC).", "PBE0-D3(BJ) single points of the two unrelaxed fragments, in the DFT code (7 atoms): 6 s on 4 vCPUs (AMD EPYC)."]}